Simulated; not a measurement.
{"formula": "C4H7ONICl", "space_group": "P-1", "property": "spin–orbit splittings at the band edges", "method": {"name": "r²SCAN with spin–orbit coupling", "program": "dft", "known_error": "In our tests on 11 semiconductors with no atom heavier than tellurium, r²SCAN's split-off energies were typically 5% under the measured ones (in Carrier and Wei, arXiv:cond-mat/0403409), while its gaps are usually too narrow, and its spin splittings have had only one test against measurement (Sakano et al., arXiv:1205.3005)."}, "notes": ["The bands, and so the gap, were made self-consistent with spin–orbit coupling, with no atom moved.", "The crystal has an inversion, which with time reversal keeps every level twofold, so no band's spins are split.", "Coordinates of k are in the reciprocal axes of the conventional cell.", "The remaining notes are on the crystal's structure and ground state.", "In a crystal of molecules, the gap in r²SCAN+rVV10 was typically 35 to 45% narrower than by G₀W₀ in our tests."], "values": {"r²SCAN_gap_without_the_coupling_eV": 2.97, "r²SCAN_gap_with_the_coupling_eV": 2.89, "valence_top_at": "near k = (−0.5, 0.17, 0.67)", "conduction_bottom_at": "near k = (0.4, 0.21, −0.08)", "valence_spin_splitting_meV": 0, "valence_spin_splitting_coefficient_α_eV_Å": 0, "conduction_spin_splitting_meV": 0, "conduction_spin_splitting_coefficient_α_eV_Å": 0}, "structure": {"cell": {"a": 5.574, "b": 6.957, "c": 10.016, "alpha": 94.8, "beta": 105.97, "gamma": 107.57}, "sites": [["C", "2i", 0.0259, 0.31, 0.0358], ["C", "2i", 0.0601, 0.2942, 0.6616], ["C", "2i", 0.1023, 0.256, 0.8094], ["C", "2i", 0.1254, 0.5029, 0.1467], ["H", "2i", 0.1482, 0.7268, 0.3904], ["H", "2i", 0.1064, 0.4589, 0.2456], ["H", "2i", 0.1184, 0.1887, 0.6019], ["H", "2i", 0.1517, 0.2173, 0.0645], ["H", "2i", 0.1771, 0.7812, 0.9713], ["H", "2i", 0.1781, 0.4509, 0.6601], ["H", "2i", 0.3357, 0.5851, 0.1626], ["O", "2i", 0.2105, 0.129, 0.8557], ["N", "2i", 0.0238, 0.3609, 0.8971], ["I", "2i", 0.3921, 0.942, 0.7298], ["Cl", "2i", 0.4065, 0.2491, 0.3955]], "relaxed_in": "r²SCAN+rVV10", "starting_structure": "a measured one from the Crystallography Open Database"}, "ground_state": {"method": "r²SCAN+rVV10", "program": "dft", "energy_above_hull_meV_per_atom": 228, "magnetic_order": "none"}, "notes_on_the_results": {"notes": ["Without the coupling, neither edge is a threefold level that lies clear of the other bands, so no split-off energy is given."]}, "run_times": {"this_property": ["r²SCAN single point, 2 runs (30 atoms): 6 s (30 k-points) and 19 s (126 k-points) on 16 vCPUs (AMD EPYC).", "r²SCAN single point with band energies, 3 runs (30 atoms, 30 k-points): from 9 s (bands at 55 k-points) to 16 s (bands at 112 k-points) on 16 vCPUs (AMD EPYC), summing to 35 s.", "r²SCAN+SOC single point with band energies (30 atoms, 30 k-points, with a search for the band edges over many further k-points): 21 s on 16 vCPUs (AMD EPYC).", "Together these used 22 vCPU-minutes."]}}